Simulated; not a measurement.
{"formula": "Y3Ni3Al", "space_group": "Cmcm", "property": "electric field gradients and quadrupole couplings", "method": {"name": "r²SCAN", "program": "our DFT code", "known_error": "In our tests on 74 crystals, 83 quadrupole couplings of various elements lay typically 10% from the measured ones, and within 25% four times in five, though small ones can be far off."}, "notes": ["The gradients are for atoms at rest. Vzz is the tensor's principal value of largest size. A coupling is the size of eQVzz/h, for the isotope's tabulated quadrupole moment Q (Stone, IAEA, INDC(NDS)-0833, 2021). A site's number counts its element's sites in the structure's order."], "caution": "Some of these results are doubtful; see the notes after them.", "values": {"sites": {"Y1": {"Vzz_1e21_V_per_m2": 3.13, "asymmetry": 0.16}, "Y2": {"Vzz_1e21_V_per_m2": 6.11, "asymmetry": 0.3}, "Ni1": {"Vzz_1e21_V_per_m2": -3.47, "asymmetry": 0.43, "isotope": "61Ni", "quadrupole_coupling_size_MHz": 13.6, "highest_NQR_line_MHz": 6.99}, "Ni2": {"Vzz_1e21_V_per_m2": 3.85, "asymmetry": 0.58, "isotope": "61Ni", "quadrupole_coupling_size_MHz": 15.1, "highest_NQR_line_MHz": 7.95}, "Al": {"Vzz_1e21_V_per_m2": 1.98, "asymmetry": 0.7, "Vzz_axis": "at 85° to its shortest bond (to Ni)", "isotope": "27Al", "quadrupole_coupling_size_MHz": 7.01, "highest_NQR_line_MHz": 1.95}}}, "structure": {"cell": {"a": 4.077, "b": 9.974, "c": 13.175}, "sites": [["Y", "4c", 0, 0.0038, 0.25], ["Y", "8f", 0, 0.2872, 0.1043], ["Ni", "4c", 0, 0.7023, 0.25], ["Ni", "8f", 0, 0.4243, 0.5885], ["Al", "4a", 0, 0, 0]], "relaxed_in": "r²SCAN", "starting_structure": "a calculated one, made by putting other elements into a structure from the Materials Project or the Crystallography Open Database and relaxing it with the learned potential PET-OMat"}, "ground_state": {"method": "r²SCAN", "program": "our DFT code", "energy_above_hull_meV_per_atom": 8, "magnetic_order": "none"}, "notes_on_the_results": {"notes": ["By Löwdin's projections, Al's p orbital along the axis of Vzz holds 0.90 electrons, and the two across it 0.90 each on average. These counts move charge from anions to cations, so they compare only between sites with like neighbours, and to about 0.03 electron. In our tests an imbalance of under 0.2 electron followed the gradient poorly.", "The gradient at Ni1 and Ni2 is less sure than the known error says. In our repeats of gradients over 0.3 × 10²¹ V/m² that passed our other checks, our DFT code's and VASP's sizes differed by over a quarter at 17 of 48 sites of Ni and 12 of 44 of Ir, against 4% of all others.", "At Y1, Y2, Ni1 and Ni2, a coarser mesh of k-points may change the gradient by up to a quarter, or by 0.04 × 10²¹ V/m² where it is small."]}, "run_times": {"this_property": ["Our DFT code, r²SCAN single point with electric field gradients, 2 runs (14 atoms): 18 s (384 k-points) and 28 s (768 k-points) on 16 vCPUs (AMD EPYC).", "Our DFT code, r²SCAN single point (14 atoms, 384 k-points): 22 s on 16 vCPUs (AMD EPYC).", "Together these used 18 vCPU-minutes."]}}